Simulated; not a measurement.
{"formula": "Mg8In2Ga3", "space_group": "Cmmm", "property": "plasma frequency and Fermi velocity", "method": {"name": "r²SCAN", "program": "The DFT code and BoltzTraP2 26.3.1", "known_error": "In our tests on 28 metals, its plasma frequencies missed the measured ones by 13% in the median and were mostly too high, most of all in the magnets Fe and FeSn, at 1.7 and 2.6 times the measured."}, "notes": ["BoltzTraP2 interpolated the bands from 2200 irreducible k-points. The sums over the Fermi surface are at 300 K, without spin–orbit coupling. The plasma frequency is Drude's, unscreened. All electrons are taken to have one mean free path λ, which isn't calculated. Correlations that make electrons heavier are left out."], "structure": {"cell": {"a": 9.389, "b": 13.522, "c": 4.701}, "sites": [["Mg", "4i", 0, 0.1191, 0], ["Mg", "4i", 0, 0.3755, 0], ["Mg", "8q", 0.2458, 0.1212, 0.5], ["In", "4j", 0, 0.2488, 0.5], ["Ga", "2c", 0.5, 0, 0.5], ["Ga", "4g", 0.2487, 0, 0]], "relaxed_in": "r²SCAN", "starting_structure": "a calculated one from the Alexandria database"}, "values": {"plasma_frequency_eV": 4.72, "rms_fermi_velocity_1e5_m_per_s": 7.1, "resistivity_times_mean_free_path_1e-16_ohm_m2": 16.7, "lowest_plasma_frequency_eV": 4.46, "highest_plasma_frequency_eV": 4.93, "resistivity_times_mean_free_path_along_best_axis_1e-16_ohm_m2": 15.3, "resistivity_times_mean_free_path_along_worst_axis_1e-16_ohm_m2": 18.5}, "ground_state": {"method": "r²SCAN", "program": "dft", "energy_above_hull_meV_per_atom": 81, "magnetic_order": "none"}, "notes_on_the_results": {"notes": ["The plasma frequency is 4.93 eV along c, 4.77 along a and 4.46 along b, with a root mean square of 4.72. On their own k-mesh, these sums have 0.39 states per eV and atom at the Fermi level.", "The resistivity times λ is 15.3 × 10⁻¹⁶ Ω m² along c, 16.6 along a and 18.5 along b, with a harmonic mean of 16.7."]}, "run_times": {"this_property": ["r²SCAN single point with band energies, 9 runs (13 atoms, 144 k-points): from 8 s (bands at 54 k-points) to 64 s (bands at 2,200 k-points) on 16 vCPUs (AMD EPYC), summing to 3.4 min.", "BoltzTraP2, band interpolation and Boltzmann transport, 5 runs (13 atoms): from 4 s (7 bands, 54 irreducible k-points) to 32 s (8 bands, 2,200 irreducible k-points) on 4 vCPUs (AMD EPYC), summing to 60 s.", "Together these used 59 vCPU-minutes."]}}